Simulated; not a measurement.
{"formula": "W2Mo", "space_group": "C2/m", "property": "orbital make-up of the electronic states", "method": {"name": "r²SCAN, with Löwdin's projections of the states", "program": "our DFT code", "known_error": "In our tests on 61 crystals, our DFT code and VASP agreed within 0.05 eV on a centre and 1 point on a share nine times in ten, but another choice of orbitals often changes a share by 10 to 60% of itself, and typically moves a centre by 0.1 eV, or by 0.3 for an early metal's d and 0.7 for a metal's p."}, "notes": ["Our DFT code projects the states on free atoms' orbitals, made orthogonal by Löwdin's method, and our own script averages over energy, so counts and shares are approximate.", "A shell's centre is the mean energy of the middle 80% of its filled states, over all its element's atoms, and its marks are the means around their 10% and 90% points. Its count includes its share of the bonds, so a formally empty shell has one too.", "Energies are from the Fermi level, and states are counted down to −17 eV. A shell may have gaps between its marks, so its centre is a mean and needn't be a level. Weight in a distant band can pull a mark far out, and the centre too.", "Densities of states are of both spins, and are converged to about 5%, except beside narrow peaks and in dips. Those at the Fermi level are averaged over about 0.1 eV, so beside a steep edge they take in its tail.", "The rest of the states lies in shells that aren't named, such as most elements' outer s, or in no orbital, as between the atoms. Most metals' empty p shells aren't projected on, so their neighbours' counts and shares take in part of that weight.", "These states are calculated without spin–orbit coupling, which would split W 5d."], "structure": {"cell": {"a": 10.003, "b": 3.163, "c": 6.327, "beta": 108.41}, "sites": [["W", "4i", 0.0005, 0, 0.2494], ["W", "4i", 0.3335, 0, 0.4164], ["Mo", "4i", 0.333, 0, 0.9167]], "relaxed_in": "r²SCAN", "starting_structure": "a calculated one from the Alexandria database"}, "values": {"filled_shells": {"W 5d": {"electrons_per_atom": 4.9, "centre_eV": -3.2, "lower_mark_eV": -5.3, "upper_mark_eV": -1.3}, "Mo 4d": {"electrons_per_atom": 5.2, "centre_eV": -3.1, "lower_mark_eV": -5.2, "upper_mark_eV": -1.3}}, "states_at_the_fermi_level_per_eV_per_atom": 0.42, "mean_states_per_eV_per_atom_in_ranges_from_the_fermi_level": {"−1.5 to 0 eV": 0.47, "−0.3 to 0 eV": 0.4, "0 to 0.3 eV": 0.52, "0 to 1.5 eV": 0.74}, "shares_at_the_fermi_level_percent": {"W 5d": 54, "Mo 4d": 32, "the rest": 15}, "states_at_the_fermi_level_per_eV_per_atom_of_its_element": {"W 5d": 0.33, "Mo 4d": 0.4}}, "ground_state": {"method": "r²SCAN", "program": "our DFT code", "energy_above_hull_meV_per_atom": 10, "magnetic_order": "none"}, "notes_on_the_results": {"notes": ["Within 1.5 eV of the Fermi level the density of states, per eV and atom and averaged over about 0.1 eV, is highest (1.03) at the upper end of that range. Within 1.5 eV of the Fermi level it is lowest (0.37) at −0.65 eV."]}, "run_times": {"this_property": ["Our DFT code, r²SCAN single point with density of states (6 atoms, 864 k-points, 5,324-point k-mesh for the density of states): 48 s on 16 vCPUs (Intel Xeon)."]}}